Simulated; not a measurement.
{"formula": "MgGa2O4", "space_group": "P4_122", "property": "point defect", "of": {"defect": "interstitial O"}, "method": {"name": "HSE06 supercell at one k-point, with the atoms held where r²SCAN left them after a search in PBEsol, and corrected for its size", "program": "VASP 6.6.1, with our DFT code for the band gap and the permittivities, and pydefect 0.10.1 for the correction"}, "notes": ["Charges from +2 to −2 were calculated, in a supercell of 112 atoms whose images lie 11.7 Å apart. There, at one mean-value k-point, away from Γ, VASP relaxed 16 defect structures with PBEsol, and then, with r²SCAN, the best at each charge that the defect held. A relaxation stops, often at its first step in the second functional, once it is predicted to gain under 4 meV more in the first or 8 meV in the second, and that gain is counted. One that runs out of steps may have up to 50 meV left. The size correction (after Kumagai and Oba) uses a static permittivity of 9.5 to 9.6 by axis.", "Each charge's spin was chosen at a k-point that splits degenerate levels, and in PBEsol unless another came close there, so a higher one may be the true one. Only its likeliest places were calculated, so a lower one may have been missed. Only the nearest neighbours are listed, so longer bonds may be left out.", "The remaining notes are on the crystal's structure and ground state.", "The gap in r²SCAN is typically 20 to 30% too narrow, by our tests."], "caution": "Some of these results are doubtful; see the notes after them.", "structure": {"cell": {"a": 5.849, "c": 8.264}, "sites": [["Mg", "4a", 0, 0.2448, 0], ["Ga", "4b", 0.5, 0.2427, 0], ["Ga", "4c", 0.2533, 0.2533, 0.375], ["O", "8d", 0.0106, 0.2579, 0.751], ["O", "8d", 0.258, 0.4865, 0.9899]], "relaxed_in": "r²SCAN", "starting_structure": "a calculated one from the Open Quantum Materials Database"}, "values": {"host_band_gap_eV": 4.76, "stable_charges": [1, 0, -2], "further_charges_may_be_stable": true, "transition_levels": [{"charges": "+1/0", "above_valence_band_eV": 1.39, "below_conduction_band_eV": 3.37}, {"charges": "0/-2", "above_valence_band_eV": 4.06, "below_conduction_band_eV": 0.69}]}, "ground_state": {"method": "r²SCAN", "program": "our DFT code", "energy_above_hull_meV_per_atom": 0, "magnetic_order": "none"}, "notes_on_the_results": {"notes": ["VASP then ran HSE06 on five of the defect's structures and on the perfect cell, with the atoms held. Those are the states that were stable in r²SCAN or might become so, and the hybrid hasn't tested any other charge. The valence-band top is the perfect cell's highest level, moved by r²SCAN's step from its k-point to the true top, and the gap of 4.8 eV is HSE06's by our DFT code.", "The study in r²SCAN has these doubts. At a charge of +2, but for the move of the valence-band top to HSE06's, holes are bound hardly more deeply than in the perfect crystal, if at all, and may lie on the host. So that charge isn't counted. Whether a charge more positive than +1 is stable isn't known, since that turns on an energy that this method can't give. The hybrid ran only on its structures, so a level beside a charge of +2 isn't settled here either.", "As the Fermi level rises through the gap, the defect's charge goes from +1 to 0, then −2. (+1/0) lies 1.39 eV above the valence-band top and 3.37 eV below the conduction-band bottom. (0/−2) lies 4.06 eV above the valence-band top and 0.69 eV below the conduction-band bottom. It takes more than one electron at once (negative U), and there the charge −1 lies 0.19 eV higher.", "Counting from the valence-band top, the study from r²SCAN's energies, in the same gap, has (+2/+1) at 0.23 eV; (+1/0) at 1.46 eV; (0/−1) at 4.04 eV; (−1/−2) at 4.06 eV. Not all of that study's levels are settled.", "At a charge of −2, it has 2 Ga at 1.81 Å, 2 Mg at 2.08 to 2.10 Å and 1 O at 2.14 Å. At a charge of 0, it has 1 O at 1.52 Å, and one O atom has moved 0.8 Å away from it. At a charge of +1, with one unpaired electron and 77% of the atoms' spin on two O, it has 1 O at 1.37 Å.", "At a charge of +2, HSE06 leaves a force of 2.0 eV/Å, net of any in the perfect cell, on an atom of a localised state that misses being stable by 0.40 eV, so that state might gain up to some tenths of an eV by relaxing.", "HSE06 often makes so wide a gap too narrow, by a few tenths of an eV or, in the widest, by over 2 eV, so levels may lie further from one edge or both than is given, and one just inside the true gap may be missed."], "on_the_method": {"known_error": "This sort of defect wasn't checked systematically, but donors' levels deeper than 0.1 eV were 0.3 eV from measured ones on average, and anion vacancies' 0.5 eV."}}, "run_times": {"this_property": ["Our DFT code, r²SCAN single point (28 atoms, 36 k-points): 18 s on 4 vCPUs (AMD EPYC).", "Our DFT code, HSE06 single point (28 atoms, 32 k-points): 75 s on 16 vCPUs (AMD EPYC).", "Our DFT code, r²SCAN single point with band energies (28 atoms, 64 k-points, bands at 4 k-points): 19 s on 4 vCPUs (Intel Xeon).", "Our DFT code, r²SCAN DFPT Γ-point phonons, permittivity and Born charges with their ground state (28 atoms, 36 k-points, further k-points of its own for the field's response): 76 s on 16 vCPUs (AMD EPYC).", "pydefect, finite-size charge corrections, 19 runs: 1 to 3 s each on 4 vCPUs (AMD EPYC), summing to 47 s.", "Its runs, timed or not, include those on the perfect crystal, and the semilocal search for the defect's structures."]}}